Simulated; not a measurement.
{"formula": "AgMn2InTe4", "space_group": "I-42m", "property": "phonon spectrum", "method": {"name": "harmonic phonons by finite displacements in r²SCAN+rVV10", "program": "The DFT code for the forces and phonopy 4.13 for the interpolation, with our own scripts for the force constants and sums", "known_error": "In our tests of r²SCAN on magnetic insulators, mostly with a U, the highest optical frequency at Γ, without any longitudinal shift, was typically 1% from the measured one and at worst 35% (17 crystals), and the entropy, which lacks the spins' part, up to 22% too low (4)."}, "notes": ["The force constants are from frozen waves at 4 distinct wavevectors, on a superlattice that is at least 12 Å across.", "The LO–TO splitting is from Born charges and ε∞ found by perturbation theory with PBEsol+U, on the crystal as relaxed in PBEsol+U, with a U of 3.9 eV on Mn, so the longitudinal modes and the highest frequency are less sure than the rest.", "The optical frequencies at Γ are without the shift of the longitudinal modes.", "The sums over the modes are given whether or not the crystal survives to each temperature, and leave out anharmonicity, thermal expansion and the spins' part.", "An instability between the calculated wavevectors could be missed, as could a weak one to a uniform strain.", "The Debye temperature is that of a Debye spectrum with the same mean frequency, and can lie far from the usual one, which rests on the sound waves.", "The dispersion's lines are in the reciprocal axes of the conventional cell, and run from Γ up to the wave that doubles the primitive cell. A point with * is interpolated, which is least sure for the lowest branches, and can make a real mode imaginary. At ζ = 0 the longitudinal modes have their shift for that direction.", "Wavevectors q are in the reciprocal axes of the conventional cell.", "The values leave out spin–orbit coupling.", "The remaining notes are on the crystal's structure and ground state.", "Without a U, the gap in r²SCAN+rVV10 of a compound with moments on an open d shell can be several times too narrow.", "With spin–orbit coupling a gap in r²SCAN+rVV10 is usually too narrow, so it needn't be nearer the real one than the gap without.", "r²SCAN+rVV10 can choose the wrong magnetic order, or give one to a crystal that really has none."], "values": {"has_imaginary_modes": false, "highest_frequency_cm-1": 207, "optical_frequencies_at_gamma_cm-1": [35, 35, 45, 56, 56, 60, 120, 120, 120, 123, 125, 131, 164, 164, 172, 187, 188, 189, 189, 195, 195], "highest_longitudinal_frequency_at_gamma_cm-1": 207, "frequencies_at_zone_boundary_cm-1": {"q = (1/2, 1/2, 0)": [27, 28, 32, 32, 33, 40, 49, 57, 95, 102, 104, 111, 126, 132, 137, 167, 168, 172, 188, 189, 192, 194, 195, 196], "q = (0, 0, 1)": [30, 30, 36, 39, 39, 41, 41, 49, 70, 88, 122, 122, 128, 131, 133, 166, 166, 178, 186, 191, 191, 196, 196, 199], "q = (1/2, 0, 1/2)": [32, 32, 38, 41, 44, 46, 59, 59, 83, 87, 107, 115, 126, 130, 133, 167, 170, 171, 183, 184, 192, 192, 201, 201]}, "dispersion_cm-1": {"(ζ, 0, 0)": {"ζ = 0": [0, 0, 0, 35, 35, 45, 56, 56, 60, 120, 120, 121, 123, 125, 131, 164, 169, 172, 187, 188, 189, 189, 195, 207], "ζ = 1/4*": [19, 24, 37, 37, 41, 46, 51, 55, 62, 110, 111, 123, 125, 128, 130, 166, 170, 170, 184, 185, 190, 194, 194, 206], "ζ = 1/2*": [31, 35, 36, 37, 47, 48, 56, 58, 79, 94, 100, 121, 122, 131, 133, 168, 170, 171, 183, 184, 193, 193, 198, 202], "ζ = 3/4*": [32, 33, 37, 39, 44, 44, 48, 52, 78, 91, 109, 121, 124, 132, 133, 167, 168, 174, 184, 191, 192, 195, 196, 198], "ζ = 1": [30, 30, 36, 39, 39, 41, 41, 49, 70, 88, 122, 122, 128, 131, 133, 166, 166, 178, 186, 191, 191, 196, 196, 199]}, "(ζ, ζ, 0)": {"ζ = 0": [0, 0, 0, 35, 35, 45, 56, 56, 60, 120, 120, 121, 123, 125, 131, 164, 169, 172, 187, 188, 189, 189, 195, 207], "ζ = 1/8*": [13, 17, 30, 36, 38, 45, 52, 56, 62, 113, 114, 123, 126, 127, 130, 165, 169, 171, 185, 186, 189, 192, 195, 205], "ζ = 1/4*": [23, 31, 37, 37, 44, 45, 52, 58, 62, 106, 110, 119, 128, 129, 132, 167, 169, 171, 184, 185, 191, 195, 195, 202], "ζ = 3/8*": [28, 30, 33, 34, 41, 44, 46, 56, 81, 104, 109, 111, 127, 132, 135, 168, 168, 171, 186, 187, 192, 195, 196, 197], "ζ = 1/2": [27, 28, 32, 32, 33, 40, 49, 57, 95, 102, 104, 111, 126, 132, 137, 167, 168, 172, 188, 189, 192, 194, 195, 196]}, "(0, 0, ζ)": {"ζ = 0": [0, 0, 0, 35, 35, 46, 56, 56, 60, 120, 120, 120, 123, 128, 131, 164, 164, 174, 188, 189, 189, 195, 195, 201], "ζ = 1/4*": [10, 10, 21, 35, 35, 45, 54, 54, 59, 118, 120, 120, 124, 125, 134, 164, 164, 174, 188, 189, 189, 195, 195, 201], "ζ = 1/2*": [20, 20, 36, 36, 39, 44, 50, 50, 55, 109, 121, 121, 126, 126, 135, 165, 165, 176, 187, 190, 190, 195, 195, 200], "ζ = 3/4*": [27, 27, 37, 37, 38, 44, 44, 51, 60, 97, 121, 121, 128, 128, 135, 166, 166, 178, 186, 191, 191, 195, 195, 199], "ζ = 1": [30, 30, 36, 39, 39, 41, 41, 49, 70, 88, 122, 122, 128, 131, 133, 166, 166, 178, 186, 191, 191, 196, 196, 199]}}, "density_of_states": {"bin_width_cm-1": 20, "percent_of_modes": [1, 17, 16, 2, 4, 10, 13, 0, 12, 23, 2]}, "mean_frequency_cm-1": 116, "mean_frequency_by_element_cm-1": {"Ag": 79, "Mn": 156, "In": 116, "Te": 105}, "debye_temperature_of_the_mean_frequency_K": 222, "widest_gap_cm-1": 27, "branch_groups": [{"branches": 15, "range_cm-1": [0, 137], "kinetic_energy_percent": {"Te": 60, "Ag": 20, "Mn": 11}}, {"branches": 9, "range_cm-1": [164, 207], "kinetic_energy_percent": {"Mn": 48, "Te": 34, "In": 18}}], "zero_point_energy_meV_per_atom": 21.5, "vibrational_free_energy_meV_per_atom": {"50 K": 20, "100 K": 12, "200 K": -18, "298 K": -59, "600 K": -229, "1000 K": -515}, "vibrational_entropy_J_per_K_mol_atoms": {"50 K": 9.5, "100 K": 20.4, "200 K": 35.4, "298 K": 44.9, "600 K": 62.0, "1000 K": 74.7}, "isochoric_heat_capacity_J_per_K_mol_atoms": {"50 K": 12.0, "100 K": 19.3, "200 K": 23.2, "298 K": 24.1, "600 K": 24.7, "1000 K": 24.9}, "isochoric_specific_heat_at_298_K_J_per_g_K": 0.229, "mean_on_site_force_constant_N_per_m": {"Ag": 52, "Mn": 90, "In": 115, "Te": 107}, "rms_displacement_along_one_axis_at_298_K_Å": {"Ag": 0.178, "Mn": 0.145, "In": 0.137, "Te": 0.135}, "rms_displacement_along_one_axis_at_0_K_Å": {"Ag": 0.054, "Mn": 0.054, "In": 0.045, "Te": 0.044}, "rms_displacement_by_axis_at_298_K_Å": {"Ag": {"c": 0.18, "perpendicular to c": 0.177}, "Mn": {"c": 0.144, "perpendicular to c": 0.146}, "In": {"c": 0.134, "perpendicular to c": 0.138}, "Te": {"c": 0.136, "perpendicular to c": 0.135}}}, "structure": {"cell": {"a": 6.384, "c": 12.572}, "sites": [["Ag", "2a", 0, 0, 0], ["Mn", "4d", 0, 0.5, 0.25], ["In", "2b", 0, 0, 0.5], ["Te", "8i", 0.2485, 0.2485, 0.1302]], "relaxed_in": "r²SCAN+rVV10", "starting_structure": "a calculated one from the Materials Project"}, "ground_state": {"method": "r²SCAN+rVV10", "program": "dft", "energy_above_hull_meV_per_atom": 14, "magnetic_order": "antiferromagnetic"}, "notes_on_the_results": {"notes": ["The zone's boundary is listed only where a wave doubles the cell. The softest mode there has 46% of its kinetic energy on Te, 35% on Ag and 18% on In, and moves the atoms mostly perpendicular to c. Ag moves furthest.", "The forces are those of its calculated antiferromagnetic order at 0 K."]}, "run_times": {"this_property": ["r²SCAN+rVV10 single point (8 atoms, 128 k-points, spin-polarised): 41 s on 4 vCPUs (AMD EPYC).", "r²SCAN+rVV10 single point, 34 runs (spin-polarised): from 19 s (8 atoms, 128 k-points) to 51 s (16 atoms, 64 k-points) on 16 vCPUs (AMD EPYC), summing to 22 min.", "PBEsol+U single point, 2 runs (8 atoms, spin-polarised): 9 s (32 k-points) and 19 s (147 k-points) on 4 vCPUs (AMD EPYC).", "PBEsol+U relaxation (8 atoms, 32 k-points, spin-polarised, 5 steps): 18 s on 4 vCPUs (AMD EPYC).", "PBEsol+U single point with band energies, 2 runs (8 atoms, 147 k-points, spin-polarised): 18 s (bands at 3 k-points) and 45 s (bands at 49 k-points) on 4 vCPUs (AMD EPYC).", "PBEsol+U DFPT permittivity and Born charges with their ground state (8 atoms, 5×5×5 k-mesh, 7×7×7 k-mesh for the density and further k-points of its own for the field's response, spin-polarised): 3.0 min on 16 vCPUs (AMD EPYC).", "phonopy, phonon spectrum and thermal properties from given force constants (8 atoms): 2 s on 4 vCPUs (AMD EPYC).", "phonopy, phonon density of states from given force constants (8 atoms): 2 s on 4 vCPUs (AMD EPYC).", "phonopy, phonon dispersion from given force constants (8 atoms): 1 s on 4 vCPUs (AMD EPYC).", "Together these used 6.8 vCPU-hours."]}}